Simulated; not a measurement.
{"formula": "CsLi2Cu2Br6", "space_group": "C2/m", "property": "orbital make-up of the electronic states", "method": {"name": "r²SCAN+U+rVV10 (U = 3 eV on Cu), with Löwdin's projections of the states", "program": "our DFT code", "known_error": "In our tests on eleven compounds of Cr to Ni, VASP's U, which acts on other orbitals than our DFT code's, gave the d states 1 to 9 points more of the valence edge, in one made the lowest empty state another band's, and moved the d states' centre up by up to 0.4 eV and the anion's p down by up to 0.6 in the five where those were compared, while another choice of orbitals often changes a share by 10 to 60% of itself."}, "notes": ["Our DFT code projects the states on free atoms' orbitals, made orthogonal by Löwdin's method, and our own script averages over energy, so counts and shares are approximate.", "A shell's centre is the mean energy of the middle 80% of its filled states, over all its element's atoms, and its marks are the means around their 10% and 90% points. Its count includes its share of the bonds, so a formally empty shell has one too.", "Energies are from the Fermi level, and states are counted down to −12 eV, or −17 for Cs 5p and Br 4p. A shell may have gaps between its marks, so its centre is a mean and needn't be a level. Weight in a distant band can pull a mark far out, and the centre too.", "The U lowers the filled states of the shell that it acts on and raises the empty ones, so these figures depend on its size.", "Densities of states are of both spins, and are converged to about 5%, except beside narrow peaks and in dips. Those at the Fermi level are averaged over about 0.1 eV, so beside a steep edge they take in its tail.", "The empty d shell of Cs isn't projected on, though those of Ca, Sr and Ba are. So the other atoms' figures take in part of that weight, and can read up to about a fifth higher than they would beside one of those three.", "The rest of the states lies in shells that aren't named, such as most elements' outer s, or in no orbital, as between the atoms. Most metals' empty p shells aren't projected on, so their neighbours' counts and shares take in part of that weight.", "These states are calculated without spin–orbit coupling, which would split Br 4p and Cs 5p.", "The remaining notes are on the crystal's structure and ground state.", "r²SCAN+U+rVV10 can choose the wrong magnetic order, or give one to a crystal that really has none."], "caution": "The crystal's structure or ground state is in some doubt; see the notes after the results.", "values": {"filled_shells": {"Cs 5p": {"electrons_per_atom": 6.0, "centre_eV": -7.34, "lower_mark_eV": -7.5, "upper_mark_eV": -6.9}, "Cu 3d": {"electrons_per_atom": 9.7, "centre_eV": -2.67, "lower_mark_eV": -3.9, "upper_mark_eV": -1.0}, "Br 4p": {"electrons_per_atom": 5.6, "centre_eV": -2.34, "lower_mark_eV": -4.3, "upper_mark_eV": -0.9}}, "states_at_the_fermi_level_per_eV_per_atom": 0.11, "mean_states_per_eV_per_atom_in_ranges_from_the_fermi_level": {"−1.5 to 0 eV": 0.85, "−0.3 to 0 eV": 0.11, "0 to 0.3 eV": 0.13, "0 to 1.5 eV": 0.061}, "shares_at_the_fermi_level_percent": {"Br 4p": 51, "Cu 3d": 46, "the rest": 3}, "states_at_the_fermi_level_per_eV_per_atom_of_its_element": {"Cu 3d": 0.27, "Br 4p": 0.1}}, "structure": {"cell": {"a": 13.235, "b": 5.241, "c": 8.169, "beta": 93.88}, "sites": [["Cs", "2a", 0, 0, 0], ["Li", "4i", 0.3678, 0, 0.5522], ["Cu", "4i", 0.2666, 0, 0.1694], ["Br", "4i", 0.1639, 0, 0.4011], ["Br", "4i", 0.2616, 0, 0.8691], ["Br", "4i", 0.4479, 0, 0.2782]], "relaxed_in": "r²SCAN+U+rVV10 (U = 3 eV on Cu)", "starting_structure": "a calculated one from the Alexandria database"}, "ground_state": {"method": "r²SCAN+U+rVV10", "program": "our DFT code", "energy_above_hull_meV_per_atom": 33, "magnetic_order": "antiferromagnetic", "kind_of_order_is_decided_in_this_method": false}, "notes_on_the_results": {"notes": ["Within 1.5 eV of the Fermi level the density of states, per eV and atom and averaged over about 0.1 eV, is highest (1.58) at −1.15 eV. Within 1.5 eV of the Fermi level it is lowest (0.000) at the upper end of that range.", "The remaining notes are on the crystal's structure and ground state.", "The crystal's relaxation began in space group P-1 with 11 atoms in the primitive cell, and ended within 0.03 Å of the higher symmetry of space group C2/m.", "The magnetic order is undecided, since the lowest states are too close to rank with confidence.", "The electrons with a U may settle in several states, and this is the lowest that a search found in this cell.", "The ground state's Fermi level lies about 0.5 eV below a gap of about 3.4 eV, with 2 holes between them for every 22 atoms.", "The crystal comes out as a metal with its U, which suits insulators: a U favours moments, and an order of charges or orbitals that would open a gap can be missed."]}, "run_times": {"this_property": ["Our DFT code, r²SCAN+U+rVV10 single point with density of states (22 atoms, 112 k-points, 637-point k-mesh for the density of states, spin-polarised): 3.0 min on 16 vCPUs (AMD EPYC)."]}}